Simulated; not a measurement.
{"formula": "AcAu3Si", "space_group": "I4mm", "property": "relaxed structure and formation energy", "method": {"name": "r²SCAN", "program": "our DFT code", "known_error": "On alloys and other crystals with few anions or none in our tests, it missed measured formation enthalpies by 0.05 eV per atom and volumes by 1.5% on average."}, "notes": ["A learned potential took the relaxation's first steps, and DFT finished it. No distortion of lower symmetry was looked for, except any that an order of spins or orbitals brings, so the crystal may be unstable against one.", "The values with spin–orbit coupling rest on a further run, with no atom moved. All the others leave it out. In our tests on six compounds, our DFT code and VASP differed by 0.01 eV per atom on average in the coupling's effect on the formation energy.", "The hull is built from a list of measured and predicted phases of these elements, in the same method. Most of those were relaxed by a learned potential and then loosely by DFT, which in a few left the potential's cell as it was.", "In our tests the cohesive energies of 22 transition metals missed by 0.4 eV per atom on average, and a compound carries its elements' errors in proportion.", "The states at the Fermi level are averaged over about 0.1 eV.", "A label such as Au1 counts that element's sites, in the structure's order.", "The formation energy is relative to fcc Ac, fcc Au and diamond Si.", "Our list of phases has no other structure of this formula, so none was compared.", "Actinium has no stable isotope, so this crystal is radioactive."], "structure": {"cell": {"a": 4.626, "c": 10.242}, "sites": [["Ac", "2a", 0, 0, 0], ["Au", "2a", 0, 0, 0.409], ["Au", "4b", 0, 0.5, 0.2397], ["Si", "2a", 0, 0, 0.6447]], "relaxed_in": "r²SCAN", "before_relaxation": {"source": "a calculated one from the Alexandria database", "space_group": "I4mm", "cell": {"a": 4.629, "c": 10.399}, "sites": [["Ac", "2a", 0, 0, 0], ["Au", "2a", 0, 0, 0.409], ["Au", "4b", 0, 0.5, 0.2386], ["Si", "2a", 0, 0, 0.6422]]}}, "values": {"formation_energy_eV_per_atom": -0.693, "energy_above_hull_meV_per_atom": 0, "cohesive_energy_eV_per_atom": 4.38, "band_gap_eV": 0.0, "states_at_fermi_level_per_eV_per_atom": 0.45, "unenhanced_sommerfeld_coefficient_mJ_per_K2_per_mol_of_atoms": 1.05, "density_g_per_cm3": 12.82, "volume_Å3_per_atom": 21.91, "magnetic_order": "none", "formation_energy_with_spin_orbit_eV_per_atom": -0.708, "band_gap_with_spin_orbit_eV": 0.0, "states_at_fermi_level_with_spin_orbit_per_eV_per_atom": 0.46, "dimensions_of_bonding": 3, "is_polar": true, "nearest_neighbours_Å": {"Au–Si": 2.41, "Ac–Au": 3.37}, "neighbours": {"Ac": "12 Au (4 at 3.37, 4 at 3.40 and 4 at 3.53 Å) and 5 Si (4 at 3.59 and 1 at 3.64 Å)", "Au1": "1 Si at 2.41 Å, 4 Au at 2.89 Å and 4 Ac at 3.40 Å", "Au2": "2 Si at 2.51 Å (134° apart), 2 Au at 2.89 Å and 4 Ac (2 at 3.37 and 2 at 3.53 Å) [4 more Au at 3.27 Å]", "Si": "5 Au (1 at 2.41 and 4 at 2.51 Å) and 5 Ac (4 at 3.59 and 1 at 3.64 Å)"}, "lowest_mixture_of_other_formulas": [{"formula": "Ac2Au6Si3", "space_group": "P-62m", "share_of_atoms": 0.733, "formation_energy_eV_per_atom": -0.617, "structure_is_from": "Alexandria"}, {"formula": "AcAu3", "space_group": "Cmcm", "share_of_atoms": 0.267, "formation_energy_eV_per_atom": -0.791, "structure_is_from": "Alexandria"}], "energy_above_that_mixture_meV_per_atom": -29}, "notes_on_the_results": {"notes": ["The relaxed crystal is itself among the listed phases, one from Alexandria.", "No lower state came from starting with parallel spins."]}, "run_times": {"relaxation_and_ground_state": ["The learned potential PET-MAD, first guess at the structure, which DFT may not use (5 atoms): 23 s on 4 vCPUs (Intel Xeon).", "Our DFT code, r²SCAN single point, 5 runs (5 atoms): from 10 s (288 k-points, light settings) to 66 s (864 k-points) on 4 vCPUs (Intel Xeon), summing to 2.2 min.", "Our DFT code, r²SCAN relaxation (5 atoms, 400 k-points, 5 steps): 43 s on 4 vCPUs (Intel Xeon 6975P-C).", "Our DFT code, r²SCAN single point with band energies (5 atoms, 400 k-points, bands at 199 k-points): 37 s on 4 vCPUs (Intel Xeon 6975P-C).", "Our DFT code, r²SCAN single point with density of states (5 atoms, 243 k-points, 1,944-point k-mesh for the density of states): 33 s on 4 vCPUs (Intel Xeon 6975P-C).", "Our DFT code, r²SCAN+SOC single point with density of states (5 atoms, 243 k-points, 1,944-point k-mesh for the density of states): 3.0 min on 4 vCPUs (Intel Xeon 6975P-C).", "Together these used 30 vCPU-minutes."]}}